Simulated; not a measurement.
{"formula": "Ba3NpPu2O9", "space_group": "P-3m1", "property": "magnetic ground state among collinear orders", "method": {"name": "r²SCAN+U (U = 1 eV on Np and 1 eV on Pu)", "program": "dft", "known_error": "Our tests don't give its error for the magnetic order of a compound of Np or Pu, and it can choose the wrong order, or give one to a crystal that really has none."}, "notes": ["The moments are spins alone, and a site's is that within a sphere whose radius is about 0.4 of its atom's shortest bond.", "The values with spin–orbit coupling rest on a further run, with no atom moved and the spins started along c. All the others leave it out. A small change in an actinide's spin doesn't show that the coupling matters little.", "The moments on neptunium and plutonium are the spins alone, without the orbital moment, which opposes the spin and is usually as large or larger. The real moments on neptunium and plutonium, and their order, may be quite different, or they may vanish."], "caution": "Some of these results are doubtful; see the notes after them.", "values": {"magnetic_order": "antiferromagnetic", "kind_of_order_is_decided_in_this_method": true, "net_moment_μB_per_formula_unit": 0.0, "site_moments_μB": {"Np": [2.58, -2.58], "Pu": [3.55, -3.55]}, "with_spin_orbit": {"sizes_of_spin_moments_μB": {"Np": 2.43, "Pu": 3.36}}, "without_it_on_the_same_k_points": {"sizes_of_spin_moments_μB": {"Np": 2.58, "Pu": 3.55}}, "list_of_orders": [{"order": "the ground state's order (spins opposed in all of the Pu–Pu pairs at 4.42 Å and all of the Np–Pu pairs at 4.43 Å)", "energy_meV_per_magnetic_atom": -6.2}, {"order": "spins opposed in 2/3 of the Pu–Pu pairs at 4.42 Å and 2/3 of the Np–Pu pairs at 4.43 Å", "energy_meV_per_magnetic_atom": -4.6}, {"order": "spins opposed in all of the Pu–Pu pairs at 4.42 Å and half of the Np–Pu pairs at 4.43 Å", "energy_meV_per_magnetic_atom": -4.2}, {"order": "Np opposed to Pu (spins opposed in none of the Pu–Pu pairs at 4.42 Å and all of the Np–Pu pairs at 4.43 Å)", "energy_meV_per_magnetic_atom": -3.9}, {"order": "parallel spins", "energy_meV_per_magnetic_atom": 0}]}, "structure": {"cell": {"a": 6.245, "c": 7.7}, "sites": [["Ba", "1a", 0, 0, 0], ["Ba", "2d", "1/3", "2/3", 0.334], ["Np", "1b", 0, 0, 0.5], ["Pu", "2d", "1/3", "2/3", 0.8335], ["O", "3e", 0.5, 0, 0], ["O", "6i", 0.1677, 0.8323, 0.6658]], "relaxed_in": "r²SCAN+U (U = 1 eV on Np and 1 eV on Pu)", "starting_structure": "a calculated one from the Alexandria database"}, "ground_state": {"method": "r²SCAN+U", "program": "dft", "energy_above_hull_meV_per_atom": 44}, "notes_on_the_results": {"notes": ["By their coarse meshes of k-points, the list's energies can be several meV off.", "Spins are opposed in all of the Pu–Pu pairs at 4.42 Å and in all of the Np–Pu pairs at 4.43 Å. The spins form alternating (001) layers, 2.6 Å apart. The pairs that O bridges at over 140° are Pu–O–Pu at 4.42 Å (180°), all opposed; and Np–O–Pu at 4.43 Å (179°), all opposed.", "This is the lowest state found from ten collinear starts. The list's distances and energies, per Np or Pu atom, are from rougher runs with fewer k-points, on the structure relaxed from parallel spins. With the full k-points, and relaxed only where that promised a gain, this state lies 6.2 meV per Np or Pu atom below parallel spins. Relaxing this order promised next to no gain, so its structure is the one to which the parallel start relaxed. The list leaves out further states, from −3.7 up.", "The electrons with a U may settle in several states, and this is the lowest that a search found in this cell."]}}